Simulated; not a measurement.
{"formula": "Hg5Te4Se", "space_group": "R3m", "property": "phonon spectrum", "method": {"name": "harmonic phonons by finite displacements in r²SCAN+rVV10", "program": "Our DFT code for the forces and phonopy 4.13 for the interpolation, with our own scripts for the force constants and sums", "known_error": "In our tests of r²SCAN, 11 of 136 crystals with a measured structure had an imaginary mode, and in 7 crystals whose lowest mode was at 20i to 73i cm⁻¹, VASP's lay within 9 cm⁻¹ of it."}, "notes": ["The force constants are from frozen waves at 4 distinct wavevectors, on a superlattice that is at least 9 Å across. The softest waves were calculated again with more k-points.", "The electrons are smeared by 0.15 eV, which weakens any anomaly that comes from the Fermi surface.", "The k-points can move a metal's low modes far: in our tests a denser mesh raised one by half in one metal, and made a large imaginary one real in another.", "Wavevectors q are in the reciprocal axes of the conventional cell.", "The values leave out spin–orbit coupling."], "caution": "Some of these results are doubtful; see the notes after them.", "values": {"has_imaginary_modes": null, "highest_frequency_cm-1": 163, "optical_frequencies_at_gamma_cm-1": [14, 14, 16, 16, 16, 16, 17, 17, 49, 51, 75, 78, 106, 106, 110, 114, 114, 115, 115, 122, 122, 123, 123, 134, 137, 139, 162], "frequencies_at_zone_boundary_cm-1": {"q = (0, 1/2, 1)": [6, 10, 13, 15, 17, 20, 21, 23, 24, 26, 77, 77, 82, 83, 91, 124, 125, 125, 127, 128, 130, 133, 134, 137, 140, 140, 142, 143, 151, 159], "q = (1/2, 0, 1/2)": [8, 10, 14, 16, 16, 16, 18, 20, 26, 27, 77, 78, 79, 88, 89, 123, 123, 128, 128, 129, 130, 130, 135, 137, 140, 140, 142, 143, 151, 159], "q = (0, 0, 3/2)": [9, 9, 10, 10, 16, 16, 16, 16, 18, 18, 26, 27, 66, 68, 80, 107, 107, 111, 111, 119, 119, 120, 120, 124, 124, 128, 133, 137, 139, 163]}, "dispersion_cm-1": {"(ζ, 0, 0)": {"ζ = 0": [0, 0, 0, 14, 14, 16, 16, 16, 16, 17, 17, 49, 51, 75, 78, 106, 106, 110, 114, 114, 115, 115, 122, 122, 123, 123, 133, 137, 139, 162], "ζ = 3/4*": [4, 7, 13, 15, 17, 19, 20, 23, 36, 39, 56, 60, 71, 75, 82, 117, 119, 120, 124, 124, 126, 127, 128, 129, 130, 131, 133, 138, 142, 161], "ζ = 3/2": [6, 10, 13, 15, 17, 20, 21, 23, 24, 26, 77, 77, 82, 83, 91, 124, 125, 125, 127, 128, 130, 133, 134, 137, 140, 140, 142, 143, 151, 159]}, "(ζ, ζ, 0)": {"ζ = 0": [0, 0, 0, 14, 14, 16, 16, 16, 16, 17, 17, 49, 51, 75, 78, 106, 106, 110, 114, 114, 115, 115, 122, 122, 123, 123, 133, 137, 139, 162], "ζ = 1/3": [17, 18, 19, 21, 21, 24, 26, 27, 27, 27, 80, 81, 82, 82, 83, 125, 126, 126, 127, 130, 133, 133, 135, 140, 143, 146, 146, 148, 155, 158], "ζ = 1/2": [6, 10, 13, 15, 17, 20, 21, 23, 24, 26, 77, 77, 82, 83, 91, 124, 125, 125, 127, 128, 130, 133, 134, 137, 140, 140, 142, 143, 151, 159]}, "(0, 0, ζ)": {"ζ = 0": [0, 0, 0, 14, 14, 16, 16, 16, 16, 17, 17, 49, 51, 75, 78, 106, 106, 110, 114, 114, 115, 115, 122, 122, 123, 123, 133, 137, 139, 162], "ζ = 3/4*": [5, 5, 13, 13, 14, 16, 16, 16, 16, 18, 18, 38, 60, 72, 79, 107, 107, 112, 112, 117, 117, 118, 121, 121, 124, 124, 134, 137, 139, 163], "ζ = 3/2": [9, 9, 10, 10, 16, 16, 16, 16, 18, 18, 26, 27, 66, 68, 80, 107, 107, 111, 111, 119, 119, 120, 120, 124, 124, 128, 133, 137, 139, 163]}}, "density_of_states": {"bin_width_cm-1": 10, "percent_of_modes": [5, 12, 7, 7, 2, 1, 2, 8, 5, 0, 0, 4, 20, 15, 7, 3, 1], "percent_imaginary": 1.5}, "mean_frequency_cm-1": null, "zero_point_energy_meV_per_atom": null, "vibrational_entropy_J_per_K_mol_atoms": null, "isochoric_heat_capacity_J_per_K_mol_atoms": null}, "structure": {"cell": {"a": 4.564, "c": 55.823}, "sites": [["Hg", "3a", 0, 0, 0], ["Hg", "3a", 0, 0, 0.1968], ["Hg", "3a", 0, 0, 0.3942], ["Hg", "3a", 0, 0, 0.5983], ["Hg", "3a", 0, 0, 0.7953], ["Te", "3a", 0, 0, 0.1464], ["Te", "3a", 0, 0, 0.5478], ["Te", "3a", 0, 0, 0.7449], ["Te", "3a", 0, 0, 0.9492], ["Se", "3a", 0, 0, 0.3464]], "relaxed_in": "r²SCAN+rVV10", "starting_structure": "a calculated one from the Alexandria database"}, "ground_state": {"method": "r²SCAN+rVV10", "program": "our DFT code", "energy_above_hull_meV_per_atom": 14, "magnetic_order": "none"}, "notes_on_the_results": {"notes": ["It isn't settled whether any mode is imaginary. Although no mode is imaginary at the wavevectors that were calculated, the interpolation makes 1.5% of the modes between them imaginary, down to 10i cm⁻¹. Calculated directly at q = (1/3, 1/3, 0), where it gave 9i, the lowest mode is 17 cm⁻¹. The interpolation dips at q = (1/6, 0, 1/6) and q = (1/5, 1/5, 0) too, where there is no direct result.", "The zone's boundary is listed only where a wave doubles the cell. The softest mode there has 79% of its kinetic energy on Hg and 21% on Te, and moves the atoms mostly perpendicular to c. Hg moves furthest.", "The sums over the modes don't count as values, since they need every mode to be real, which is in doubt. With every imaginary mode, which is 1.5% of all, taken as a real one of the same size, the sums over the zone give a mean frequency of 86 cm⁻¹, a zero-point energy of 15.9 meV per atom, and at 298 K an entropy of 55.8 and a heat capacity of 24.5 J/(K·mol of atoms). The lowest gap in the spectrum runs from 91 to 106 cm⁻¹.", "It's calculated as a metal, without LO–TO splitting, so if the real crystal has a gap, the top of each band of modes may be too low.", "The dispersion's lines are in the reciprocal axes of the conventional cell, and run from Γ up to the wave that doubles the primitive cell. A point with * is interpolated, which is least sure for the lowest branches, and can make a real mode imaginary. On a superlattice under 10 Å across, a low mode with * can be off by half or more, as one was in our test of HfVGe. Here the interpolation may well make the lowest modes too soft.", "The remaining notes are on the crystal's structure and ground state.", "The ground state's bands, in r²SCAN+rVV10, touch or overlap only slightly, and that functional can close a real gap."]}, "run_times": {"this_property": ["Our DFT code, r²SCAN+rVV10 single point, 2 runs (10 atoms): 53 s (200 k-points) and 1.8 min (225 k-points) on 4 vCPUs (AMD EPYC).", "Our DFT code, r²SCAN+rVV10 single point, 121 runs: from 26 s (10 atoms, 200 k-points) to 4.1 min (30 atoms, 75 k-points) on 16 vCPUs (AMD EPYC), summing to 3.5 h.", "phonopy, phonon spectrum and thermal properties from given force constants (10 atoms): 2 s on 4 vCPUs (AMD EPYC).", "phonopy, phonon density of states from given force constants (10 atoms): 2 s on 4 vCPUs (AMD EPYC).", "phonopy, phonon dispersion from given force constants (10 atoms): 2 s on 4 vCPUs (AMD EPYC).", "Together these used 55 vCPU-hours."]}}